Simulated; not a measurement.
{"formula": "Pb2Nb2O3(SeO3)4", "space_group": "C2/c", "property": "the gap in a hybrid whose exact exchange follows the crystal's screening at every distance", "method": {"name": "a range-separated dielectric-dependent hybrid, starting from the crystal as relaxed in r²SCAN", "program": "dft", "run_in": "DD-RSH-CAM with spin–orbit coupling", "in_general": "DD-RSH-CAM (Chen et al., 2018, Phys. Rev. Materials 2, 073803) has full exact exchange at short range, and at long range a share 1/ε∞, by r²SCAN. Elements beyond Ni bring spin–orbit coupling, except beside some lanthanides. Zero-point motion is omitted. On 37 semiconductors without O or Cu, at measured cells, its mean error was 0.16 eV, and plain HSE06's 0.22. Many oxides' gaps are 0.5 to 1 eV too wide. The DFT code gives the permittivity, the screening and the levels. Our own scripts fit the range, and find the band edges, taking levels between the k-mesh's points from a like hybrid of shorter range.", "caveats": ["Where a band edge is made of d levels whose shell isn't full, DD-RSH-CAM's gap can be far too wide: by 1 to 3 eV in the monoxides from MnO to NiO (Liu et al., 2020, J. Phys.: Condens. Matter 32, 015502). In our tests it is 0.7 eV too wide in TiO₂, whose shell is empty, and in LiCoO₂, whose cobalt has no moment, it is 6.5 eV where HSE06 gives 4.2."]}, "notes": ["The DFT code calculated the crystal as relaxed in r²SCAN, with no atom moved, and made its orbitals self-consistent in the dielectric-dependent hybrid DD-RSH-CAM. Here its share of exact exchange falls from 100% at short range to 24.0% at long range, and the rest is PBE's. The share is half way down when two electrons are 0.37 Å apart.", "Where a band edge is made of d levels whose shell isn't full, DD-RSH-CAM's gap can be far too wide: by 1 to 3 eV in the monoxides from MnO to NiO (Liu et al., 2020, J. Phys.: Condens. Matter 32, 015502). In our tests it is 0.7 eV too wide in TiO₂, whose shell is empty, and in LiCoO₂, whose cobalt has no moment, it is 6.5 eV where HSE06 gives 4.2."], "values": {"band_gap_by_DD-RSH-CAM_in_eV": 4.9, "excess_of_the_least_direct_gap_over_the_band_gap_by_DD-RSH-CAM_in_eV": 0.04, "electronic_permittivity_by_r²SCAN": 4.17, "inverse_range_of_the_screening_in_Å⁻¹": 1.28}, "structure": {"cell": {"a": 26.686, "b": 7.062, "c": 7.706, "beta": 94.37}, "sites": [["Pb", "8f", 0.2033, 0.1111, 0.3125], ["Nb", "8f", 0.071, 0.492, 0.2385], ["Se", "8f", 0.0797, 0.0754, 0.5147], ["Se", "8f", 0.1888, 0.3911, 0.9384], ["O", "4e", 0, 0.4974, 0.25], ["O", "8f", 0.0747, 0.2286, 0.6891], ["O", "8f", 0.0754, 0.2236, 0.3363], ["O", "8f", 0.0753, 0.4259, 0.0149], ["O", "8f", 0.1407, 0.0221, 0.5307], ["O", "8f", 0.1485, 0.4957, 0.2866], ["O", "8f", 0.217, 0.2343, 0.813], ["O", "8f", 0.2339, 0.4373, 0.4515]], "relaxed_in": "r²SCAN", "starting_structure": "a measured one from the Crystallography Open Database"}, "notes_on_the_results": {"notes": ["The share at long range is the inverse of the electronic permittivity, which by perturbation theory in r²SCAN is 4.17, the mean of the principal values 3.99, 4.21 and 4.31.", "The inverse range, μ = 1.28 Å⁻¹, is fitted to the screening, as calculated at 1654 wavevectors in the random-phase approximation on r²SCAN's bands.", "Band gap in DD-RSH-CAM, with spin–orbit coupling: 4.90 eV, indirect, from a point near k = (0.56, 0.4, −0.15) to a point near k = (0.04, 0.21, 0). At their nearest, the two edges' k-points lie 0.23 Å⁻¹ apart. The least direct gap is 4.94 eV, at the zone-boundary point k = (0.5, 0.5, 0). Without the coupling the band gap is 4.94 eV. Here k is in the reciprocal axes of the conventional cell."]}, "run_times": {"this_calculation": ["r²SCAN DFPT permittivity and Born charges with their ground state (46 atoms, 15 k-points, further k-points of its own for the field's response): 79 s on 16 vCPUs (AMD EPYC).", "RPA@r²SCAN dielectric matrix at one q-point with its ground state (46 atoms, 3 k-points, 3,020 empty bands, 100 eV screening cutoff): 9.0 min on 16 vCPUs (Intel Xeon).", "DD-RSH-CAM single point (46 atoms, 9 k-points): 4.6 min on 16 vCPUs (Intel Xeon).", "DD-RSH-CAM's screened stand-in single point with band energies (46 atoms, 9 k-points, bands at 9 k-points): 7.5 min on 32 vCPUs (AMD EPYC).", "r²SCAN+SOC single point with band energies (46 atoms, 9 k-points, with a search for the band edges over many further k-points): 1.7 min on 16 vCPUs (Intel Xeon).", "DD-RSH-CAM+SOC single point (46 atoms, 9 k-points): 26 min on 32 vCPUs (AMD EPYC).", "DD-RSH-CAM's screened stand-in+SOC single point with band energies (46 atoms, 9 k-points, bands at 4 k-points): 27 min on 32 vCPUs (AMD EPYC).", "Together these used 37 vCPU-hours."]}}